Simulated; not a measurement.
{"formula": "Ba2Am(BO3)2", "space_group": "C2/m", "property": "plasma frequency and Fermi velocity", "method": {"name": "r²SCAN", "program": "The DFT code and BoltzTraP2 26.3.1", "known_error": "In our tests on 28 metals, its plasma frequencies missed the measured ones by 13% in the median and were mostly too high, most of all in the magnets Fe and FeSn, at 1.7 and 2.6 times the measured."}, "notes": ["BoltzTraP2 interpolated the bands from 950 irreducible k-points. The sums over the Fermi surface are at 300 K, without spin–orbit coupling. The plasma frequency is Drude's, unscreened. All electrons are taken to have one mean free path λ, which isn't calculated. Correlations that make electrons heavier are left out.", "In reality an actinide's 5f bands are much changed by spin–orbit coupling and by correlation, which are left out, so these figures are only a rough guide wherever those bands reach the Fermi level.", "These are the figures of the magnetic order that is given, and can change much with that order.", "The remaining notes are on the crystal's structure and ground state.", "Nearly all the compounds of Am from which the hull is built are copies of like elements' compounds, so a missing competing phase is likelier than usual.", "A partly filled 5f shell has several states in r²SCAN, and a calculation can end in one that is up to 0.1 eV per atom above the lowest, with another gap and another ranking of the magnetic orders. In our tests against measurement, r²SCAN bound trivalent americium too weakly, by about 0.8 eV for each Am atom, and tetravalent by 0.4. So it can make americium divalent where it really isn't.", "The ground state's moments on americium are the spins alone, without the orbital moments that spin–orbit coupling brings. In trivalent americium, the usual kind, the orbital moment cancels the spin, so americium may really have no moment.", "r²SCAN can give a metal moments that are too large, or that the real one lacks, and can choose the wrong order."], "caution": "Some of these results are doubtful; see the notes after them.", "structure": {"cell": {"a": 9.862, "b": 5.46, "c": 6.971, "beta": 120.03}, "sites": [["Ba", "4i", 0.2062, 0, 0.6851], ["Am", "2a", 0, 0, 0], ["B", "4i", 0.4487, 0, 0.2539], ["O", "4i", 0.2881, 0, 0.1644], ["O", "8j", 0.0306, 0.2809, 0.2964]], "relaxed_in": "r²SCAN", "starting_structure": "a guess, made by putting other elements into another crystal's structure, with its cell estimated from like compounds, by learned potentials and a fit to DFT's volumes"}, "values": {"plasma_frequency_eV": 0.5, "rms_fermi_velocity_1e5_m_per_s": 1.31, "resistivity_times_mean_free_path_1e-16_ohm_m2": 363, "lowest_plasma_frequency_eV": 0.4, "highest_plasma_frequency_eV": 0.61, "resistivity_times_mean_free_path_along_best_axis_1e-16_ohm_m2": 190, "resistivity_times_mean_free_path_along_worst_axis_1e-16_ohm_m2": 699, "spin_polarisation_of_current_percent": 99}, "ground_state": {"method": "r²SCAN", "program": "dft", "energy_above_hull_meV_per_atom": 22, "magnetic_order": "ferromagnetic", "kind_of_order_is_decided_in_this_method": false}, "notes_on_the_results": {"notes": ["The plasma frequency is 0.61 eV along b, 0.48 at 12° from the normal to the ab plane and 0.40 at 12° from a, with a root mean square of 0.50.", "The resistivity times λ is 190 × 10⁻¹⁶ Ω m² along b, 631 at 19° from the normal to the ab plane and 699 at 19° from a, with a harmonic mean of 363.", "The mean plasma frequency is 0.50 eV for the majority spin and 0.04 eV for the minority spin, which add in squares. In these sums the two spins have 0.08 and 0.00 states per eV and atom. With one relaxation time, the current's spin polarisation is 99%, in favour of the majority spin.", "In this method it has few carriers, whose number rests on a slight overlap of the bands, so these figures are only rough.", "The remaining notes are on the crystal's structure and ground state.", "The magnetic order is undecided, since the lowest states are too close to rank with confidence.", "r²SCAN puts the filled 5f levels of americium too high and the empty ones too low, which can close a gap, and then makes its magnetic order unreliable. Such salts are usually insulators, so the real crystal may well have a gap.", "Spin–orbit coupling takes the ground state's density of states at the Fermi level from 0.08 to 0.40 per eV per atom."]}, "run_times": {"this_property": ["r²SCAN single point with band energies, 5 runs (11 atoms, 576 k-points, spin-polarised): from 42 s (bands at 137 k-points) to 92 s (bands at 320 k-points) on 16 vCPUs (Intel Xeon), summing to 6.0 min.", "BoltzTraP2, band interpolation and Boltzmann transport, 3 runs (11 atoms, 6 bands): from 5 s (137 irreducible k-points) to 9 s (950 irreducible k-points) on 4 vCPUs (AMD EPYC), summing to 20 s.", "Together these used 97 vCPU-minutes."]}}